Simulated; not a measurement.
{"formula": "HfO2", "crystal": "monoclinic HfO2", "space_group": "P2_1/c", "property": "how much a point defect lowers the lattice thermal conductivity", "of": {"defect": "Mg between the atoms", "charge": 2, "unpaired_electrons": 0, "masses_amu": {"Mg": 24.3}, "1e20_per_cm3_as_percent_of_the_atoms": 0.11}, "series": ["Defects between the atoms in monoclinic HfO2, at a charge of +2, as scatterers of heat", "Mg between the atoms in monoclinic HfO2, at each charge, as a scatterer of heat", "Mg between the atoms in different crystals, at a charge of +2, as a scatterer of heat"], "method": {"programs": "VASP 6.6.1 for the forces, phono3py 4.13 for three-phonon scattering and the Boltzmann equation, FourPhonon 1.3 for four-phonon scattering, and our own scripts for the sum over the three lowest branches, isotope scattering (by Tamura's formula), relaxations, force constants and T-matrix", "steps": ["The defect's spin and starting structure were taken from a separate search of ours in VASP, among several structures. By that search's energies in r²SCAN, set against HSE06's band edges, this is its stable charge for Fermi levels from 0 to 4.81 eV above the valence-band top, in a gap of 5.68 eV.", "It was relaxed in r²SCAN in supercells of 72 and 144 sites, and from r²SCAN's structure in HSE06 and in PBEsol in 72, each at that method's own lattice constants, in a uniform background charge. Its distances and stretching constants are given for the large supercell in r²SCAN, and for the small one in the other two.", "In each of those, force constants were calculated for the guest and its first neighbours, and for any far-moved or spin-bearing atoms and their neighbours, by moves of ±0.02 Å, with symmetry used for equivalent atoms. In r²SCAN's small supercell that was done for the nearest 17 atoms, out to about the second neighbours, and every method takes the outer ones' part from there. HSE06 and PBEsol take the change from the small supercell to the large one from r²SCAN. Further out, to about 9 Å, the change in the force constants comes from the defect's strain and the pure crystal's third-order constants.", "Each phonon's rate of scattering is the T-matrix's, which holds to all orders for one defect in an endless crystal (after Mingo and others, 2010). It's averaged over the defect's orientations, multiplied by the concentration, and added to the phonon's other rates. A rate that is given for a frequency is a weighted mean over the phonons within about 12% of it, each scaled to it as the fourth power (or within about 20% and as the square, for the pure crystal's). So near a sharp resonance it can be far from the rate at that very frequency. Mass and bonds interfere, so their separate parts don't add up to the whole. A resonance here is a frequency at which one scattering channel's phase shift rises through an odd multiple of π/2, where that channel scatters as strongly as it can. It may be sharp or very broad, and is counted only if the shift goes on by at least 0.1π before it falls back. The shifts are found with the crystal's spectrum smoothed over about 0.2% of its highest frequency, so a resonance that needs a sharper feature of that spectrum, such as a flat band's edge, isn't counted. In 200 tests on coarser grids of frequencies and wavevectors, 96% gave the same result within 3%. In the others the lowest resonance moved by up to 60%, or was found on only one grid.", "The pure crystal was relaxed in each method, at 0 K and with no thermal expansion. HSE06's was relaxed in r²SCAN with the hybrid's change in the forces and stress added, as found in a supercell of 72 atoms.", "Its harmonic force constants come from moving each atom by ±0.02 Å, in r²SCAN in a supercell of 144 atoms. HSE06's and PBEsol's are those, plus the method's own difference from r²SCAN in 72 atoms. Each supercell has one k-point, away from Γ, and a cutoff of 420 eV. The dipoles' long-range part has VASP's Born charges in PBEsol, and the electronic permittivity in r²SCAN from our DFT code. It's multiplied by 1.03 in HSE06 and 0.92 in PBEsol, as fitted to their distant force constants.", "Its third- and fourth-order constants were fitted to the forces in small, randomly shaken supercells, in r²SCAN and in PBEsol. HSE06 has no fit of its own. It takes r²SCAN's, with the third order multiplied by 1.02, the ratio of the two methods' cubic forces in one shaken supercell.", "The conductivity is the lattice's alone, with three-phonon, four-phonon and natural isotope scattering, and is a mean over directions unless one is named. Relaxation times were summed over a mesh of 2,197 wavevectors, except in the three lowest branches, which our own script summed over 6,000 distinct ones that crowd towards Γ. There the three- and four-phonon rates are interpolated, with the three-phonon ones near Γ calculated on meshes two and four times as fine. For longer waves than were calculated, both are taken to fall as the square of the frequency. What the full solution of the Boltzmann equation adds to the relaxation times' result was taken from a mesh of 125 wavevectors, and the tunnelling between branches was added."], "known_error": "This method missed our pass mark against measurements at 300 K. For 11 impurities that give few free carriers, r²SCAN's added thermal resistivity is typically off by a factor of 1.6, either way, where the mark was 1.5. The worst three are off by 2.5 to 3, and the conductivity itself typically by 22%. Of 21 pairs of their samples that differ clearly, 15 are in the right order. A twelfth impurity gave no result. No oxide or interstitial is in that check. It's much worse for dopants that give free carriers. For five in Si, 3C-SiC and GaN, the measured added resistivity is typically four times r²SCAN's, and can be far more, probably because the carriers' own scattering is left out. So these values aren't those of a crystal with that many free carriers. The change in the force constants is cut off beyond the nearest atoms, in every method alike. Against r²SCAN's own forces for a frozen sound wave, on ten dopants, that put the bonds' part of the scattering off by about 10% in the middle of the acoustic band, and by a typical factor of 1.5 (2.7 at worst) at the lowest frequencies tested, either way. Against published calculations of 12 defects, r²SCAN's added resistivity is within 40% for nine. For three shallow dopants it's about two to four times smaller than theirs, which we haven't explained."}, "results": {"r²SCAN": {"mean_conductivity_at_300_K_without_free_carriers_W_per_m_K": {"pure": 13.1, "1e17 per cm³": 13.1, "1e18 per cm³": 13.0, "1e19 per cm³": 12.7, "1e20 per cm³": 10.7, "1e21 per cm³": 6.02}, "defects_per_cm3_that_lower_it_by": {"a tenth": 4.6e+19, "half": 7.8e+20}, "with_1e20_defects_per_cm3": {"fall_at_300_K_percent": 18, "added_thermal_resistivity_at_300_K_m_K_per_kW": 17, "conductivity_at_300_K_with_part_of_the_scattering_W_per_m_K": {"the change of the bonds alone, as if the guest had no mass": 10.8}, "other_conductivities_W_per_m_K": {"along a, at 300 K": {"pure": 13.1, "with_defects": 10.8}, "along b, at 300 K": {"pure": 14.9, "with_defects": 12.0}, "across a and b, at 300 K": {"pure": 11.2, "with_defects": 9.32}, "at 200 K": {"pure": 21.7, "with_defects": 15.8}, "at 400 K": {"pure": 9.51, "with_defects": 8.26}, "at 600 K": {"pure": 6.32, "with_defects": 5.79}, "with boundaries that limit free paths to 20 nm, at 300 K": {"pure": 5.41, "with_defects": 4.58}, "with boundaries that limit free paths to 100 nm, at 300 K": {"pure": 8.42, "with_defects": 6.79}, "with boundaries that limit free paths to 1000 nm, at 300 K": {"pure": 11.4, "with_defects": 9.13}}, "below_which_half_of_the_heat_is_carried_by_relaxation_times_at_300_K": {"frequency_THz": {"pure": 2.3}, "free_path_nm": {"pure": 41}}, "mean_scattering_rates_of_phonons_at_300_K_per_ns": {"1.5 THz": {"by_the_defects": 3.4, "by_their_bonds_alone": 3.4, "in_the_pure_crystal": 40}, "2 THz": {"by_the_defects": 12, "by_their_bonds_alone": 11, "in_the_pure_crystal": 61}, "3 THz": {"by_the_defects": 69, "by_their_bonds_alone": 71, "in_the_pure_crystal": 120}, "4 THz": {"by_the_defects": 83, "by_their_bonds_alone": 80, "in_the_pure_crystal": 180}, "6 THz": {"by_the_defects": 110, "by_their_bonds_alone": 110, "in_the_pure_crystal": 330}, "8 THz": {"by_the_defects": 110, "by_their_bonds_alone": 100, "in_the_pure_crystal": 670}}}, "lowest_resonance": {"frequency_THz": 2.6}, "the_guest's_neighbours": [{"to": "1 O", "distance_Å": 1.89, "stretching_constant_eV_per_Å2": 9.6}, {"to": "1 O", "distance_Å": 1.92, "stretching_constant_eV_per_Å2": 8.3}, {"to": "1 O", "distance_Å": 1.99, "stretching_constant_eV_per_Å2": 4.7}, {"to": "1 O", "distance_Å": 2.01, "stretching_constant_eV_per_Å2": 4.0}, {"to": "1 O", "distance_Å": 2.08}, {"to": "1 Hf", "distance_Å": 2.51, "stretching_constant_eV_per_Å2": 10.1}], "principal_stiffnesses_against_moving_that_atom_alone_eV_per_Å2": {"Mg": [6.1, 19.9, 28.6]}}, "HSE06": {"mean_conductivity_at_300_K_without_free_carriers_W_per_m_K": {"pure": 13.0, "1e17 per cm³": 13.0, "1e18 per cm³": 13.0, "1e19 per cm³": 12.7, "1e20 per cm³": 10.7, "1e21 per cm³": 6.1}, "defects_per_cm3_that_lower_it_by": {"a tenth": 4.7e+19, "half": 8.1e+20}, "with_1e20_defects_per_cm3": {"fall_at_300_K_percent": 18, "added_thermal_resistivity_at_300_K_m_K_per_kW": 16, "conductivity_at_300_K_with_part_of_the_scattering_W_per_m_K": {"the change of the bonds alone, as if the guest had no mass": 10.8}, "other_conductivities_W_per_m_K": {"along a, at 300 K": {"pure": 13.2, "with_defects": 10.9}, "along b, at 300 K": {"pure": 14.6, "with_defects": 11.8}, "across a and b, at 300 K": {"pure": 11.4, "with_defects": 9.47}, "at 200 K": {"pure": 21.7, "with_defects": 15.8}, "at 400 K": {"pure": 9.49, "with_defects": 8.26}, "at 600 K": {"pure": 6.31, "with_defects": 5.8}, "with boundaries that limit free paths to 20 nm, at 300 K": {"pure": 5.4, "with_defects": 4.58}, "with boundaries that limit free paths to 100 nm, at 300 K": {"pure": 8.4, "with_defects": 6.79}, "with boundaries that limit free paths to 1000 nm, at 300 K": {"pure": 11.3, "with_defects": 9.14}}, "below_which_half_of_the_heat_is_carried_by_relaxation_times_at_300_K": {"frequency_THz": {"pure": 2.3}, "free_path_nm": {"pure": 41}}, "mean_scattering_rates_of_phonons_at_300_K_per_ns": {"1.5 THz": {"by_the_defects": 3.1, "by_their_bonds_alone": 3.1, "in_the_pure_crystal": 40}, "2 THz": {"by_the_defects": 12, "by_their_bonds_alone": 11, "in_the_pure_crystal": 61}, "3 THz": {"by_the_defects": 68, "by_their_bonds_alone": 70, "in_the_pure_crystal": 120}, "4 THz": {"by_the_defects": 82, "by_their_bonds_alone": 79, "in_the_pure_crystal": 190}, "6 THz": {"by_the_defects": 120, "by_their_bonds_alone": 120, "in_the_pure_crystal": 330}, "8 THz": {"by_the_defects": 110, "by_their_bonds_alone": 95, "in_the_pure_crystal": 670}}}, "lowest_resonance": {"frequency_THz": 2.6}, "the_guest's_neighbours": [{"to": "1 O", "distance_Å": 1.89, "stretching_constant_eV_per_Å2": 9.8}, {"to": "1 O", "distance_Å": 1.92, "stretching_constant_eV_per_Å2": 7.9}, {"to": "2 O", "distance_Å": 2.0, "stretching_constant_eV_per_Å2": 4.2}, {"to": "1 O"}, {"to": "1 Hf", "distance_Å": 2.5, "stretching_constant_eV_per_Å2": 10.4}], "principal_stiffnesses_against_moving_that_atom_alone_eV_per_Å2": {"Mg": [6.0, 19.7, 28.9]}}, "PBEsol": {"mean_conductivity_at_300_K_without_free_carriers_W_per_m_K": {"pure": 13.2, "1e17 per cm³": 13.2, "1e18 per cm³": 13.2, "1e19 per cm³": 12.9, "1e20 per cm³": 10.8, "1e21 per cm³": 6.03}, "defects_per_cm3_that_lower_it_by": {"a tenth": 4.4e+19, "half": 7.5e+20}, "with_1e20_defects_per_cm3": {"fall_at_300_K_percent": 19, "added_thermal_resistivity_at_300_K_m_K_per_kW": 17, "conductivity_at_300_K_with_part_of_the_scattering_W_per_m_K": {"the change of the bonds alone, as if the guest had no mass": 10.9}, "other_conductivities_W_per_m_K": {"along a, at 300 K": {"pure": 13.0, "with_defects": 10.7}, "along b, at 300 K": {"pure": 15.4, "with_defects": 12.3}, "across a and b, at 300 K": {"pure": 11.3, "with_defects": 9.29}, "at 200 K": {"pure": 22.2, "with_defects": 16.0}, "at 400 K": {"pure": 9.56, "with_defects": 8.26}, "at 600 K": {"pure": 6.33, "with_defects": 5.78}, "with boundaries that limit free paths to 20 nm, at 300 K": {"pure": 5.37, "with_defects": 4.53}, "with boundaries that limit free paths to 100 nm, at 300 K": {"pure": 8.44, "with_defects": 6.75}, "with boundaries that limit free paths to 1000 nm, at 300 K": {"pure": 11.4, "with_defects": 9.11}}, "below_which_half_of_the_heat_is_carried_by_relaxation_times_at_300_K": {"frequency_THz": {"pure": 2.3}, "free_path_nm": {"pure": 42}}, "mean_scattering_rates_of_phonons_at_300_K_per_ns": {"1.5 THz": {"by_the_defects": 3.7, "by_their_bonds_alone": 3.6, "in_the_pure_crystal": 40}, "2 THz": {"by_the_defects": 14, "by_their_bonds_alone": 12, "in_the_pure_crystal": 60}, "3 THz": {"by_the_defects": 68, "by_their_bonds_alone": 70, "in_the_pure_crystal": 120}, "4 THz": {"by_the_defects": 82, "by_their_bonds_alone": 79, "in_the_pure_crystal": 180}, "6 THz": {"by_the_defects": 110, "by_their_bonds_alone": 110, "in_the_pure_crystal": 320}, "8 THz": {"by_the_defects": 110, "by_their_bonds_alone": 110, "in_the_pure_crystal": 670}}}, "lowest_resonance": {"frequency_THz": 2.6}, "the_guest's_neighbours": [{"to": "1 O", "distance_Å": 1.91, "stretching_constant_eV_per_Å2": 8.9}, {"to": "1 O", "distance_Å": 1.92, "stretching_constant_eV_per_Å2": 8.1}, {"to": "1 O", "distance_Å": 1.99, "stretching_constant_eV_per_Å2": 4.8}, {"to": "1 O", "distance_Å": 2.02, "stretching_constant_eV_per_Å2": 3.7}, {"to": "1 O"}, {"to": "1 Hf", "distance_Å": 2.51, "stretching_constant_eV_per_Å2": 10.0}], "principal_stiffnesses_against_moving_that_atom_alone_eV_per_Å2": {"Mg": [5.6, 19.3, 27.4]}}}, "structure": {"host": {"cell_in_Å": {"r²SCAN": {"a": 5.09, "b": 5.158, "c": 5.266, "β": 99.473}, "HSE06": {"a": 5.091, "b": 5.147, "c": 5.263, "β": 99.523}, "PBEsol": {"a": 5.075, "b": 5.156, "c": 5.243, "β": 99.625}}, "sites_in_r²SCAN": [["Hf", "4e", 0.2237, 0.0417, 0.2922], ["O", "4e", 0.0523, 0.7422, 0.5209], ["O", "4e", 0.4295, 0.1655, 0.6568]], "starting_structure": "a measured one from the Crystallography Open Database"}, "the_guest's_place_in_r²SCAN_as_fractions_of_the_cell": [0.431, 0.538, 0.474], "nearby_atoms_in_r²SCAN_in_Å_from_the_guest_with_x_along_a_and_y_in_the_plane_of_a_and_b": [["Mg", 0.0, 0.0, 0.0], ["O", 0.87, 1.52, -0.72], ["O", 0.29, -1.0, -1.61], ["O", 0.36, 0.63, 1.85], ["O", -0.18, -1.79, 0.91], ["O", -1.83, 0.94, 0.25], ["Hf", -1.57, -0.48, 1.89], ["Hf", 2.21, 0.03, -1.52], ["O", -2.51, -1.48, 0.08], ["Hf", -0.95, -2.63, -0.95], ["O", 2.61, -1.4, 0.0], ["Hf", -0.9, 2.67, -0.99], ["Hf", 1.6, 2.22, 1.22], ["O", -1.52, 1.14, -2.34], ["O", 3.15, 1.07, 0.2], ["O", -0.14, 3.23, 0.92], ["Hf", -3.12, -0.01, -1.38]]}, "notes": {"on all the methods": ["These values are for this defect alone, spread at random, with no clusters or precipitates. The higher concentrations may be far more than the crystal can dissolve.", "A charged defect comes with free carriers or with other defects that balance its charge, and their own scattering is left out, as is any heat that carriers conduct. For a shallow dopant, the free carriers can scatter more than the dopant does.", "The charge's pull on the ions is included only within the supercell. In 16 tests in r²SCAN, carrying it on to 11 Å by Coulomb's law typically raised the added resistivity by about 10% (from −4 to +21%), so it's probably a little low here, unless other charges screen that pull. The rates at the lowest frequencies typically rose by half, and at most nearly threefold, while some others fell. In 56 more tests it moved the lowest resonance by over 10% in about a tenth, and at most by a factor of two.", "Spin–orbit coupling is left out.", "In r²SCAN, the added resistivity at 1e20 per cm³ changes by 0.78% without the finest mesh of wavevectors, by relaxation times, and by 1.7% if the second neighbours' own force constants come from the strain alone.", "One of the pure crystal's shear moduli can be found from its long waves in two ways, which elasticity requires to agree. As speeds of sound, they differ by 9% in r²SCAN, probably from errors in the supercell's most distant force constants. ", "The fit of r²SCAN's third-order constants leaves 9.4% of the cubic forces unexplained, against 3 to 6% in most of our crystals, so the pure crystal's scattering is less sure.", "The pure crystal's own force constants and scattering rates were calculated once beforehand, in 731 core-hours, which the runs below leave out.", "VASP prints its BRMIX warning once in a charged cell's first, rough run, since that starts from neutral atoms' density. That one is harmless."]}, "run_times": ["r²SCAN relaxation in VASP (73 atoms): 656 s on 16 vCPUs (AMD EPYC).", "r²SCAN force constants in VASP, 4 runs (73 atoms): 716 to 2,094 s each on 16 vCPUs (AMD EPYC, Intel Xeon).", "the change in the force constants, and the supercell's stability, 4 runs: 1 to 2 s each on 4 vCPUs (AMD EPYC, Intel Xeon).", "r²SCAN relaxation in VASP (145 atoms): 864 s on 32 vCPUs (Intel Xeon).", "r²SCAN force constants in VASP, 6 runs (145 atoms): 2,048 to 3,518 s each on 32 vCPUs (AMD EPYC, Intel Xeon).", "the T-matrix, and the Boltzmann equation in phono3py, 3 runs: 171 to 176 s each on 16 vCPUs (Intel Xeon).", "the scattering's phase shifts, for any resonances, 3 runs: 51 to 70 s each on 16 vCPUs (AMD EPYC, Intel Xeon).", "HSE06 relaxation in VASP (73 atoms): 1,098 s on 16 vCPUs (Intel Xeon).", "HSE06 force constants in VASP, 8 runs (73 atoms): 1,555 to 3,419 s each on 16 vCPUs (AMD EPYC, Intel Xeon).", "PBEsol relaxation in VASP (73 atoms): 205 s on 16 vCPUs (Intel Xeon).", "PBEsol force constants in VASP (73 atoms): 1,639 s on 16 vCPUs (AMD EPYC)."]}